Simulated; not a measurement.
{"formula": "WSeS", "space_group": "P-6m2", "property": "point defect", "of": {"defect": "F on Se's site"}, "method": {"name": "r²SCAN+rVV10 supercell at one k-point, searched from several starting structures in PBEsol, corrected for its size, and set against HSE06's band edges", "program": "VASP 6.6.1, with our DFT code for the band edges and the permittivity, and pydefect 0.10.1 for the correction", "known_error": "Twenty donors' levels were 0.15 eV from measured ones on average, but the seven deeper than 0.1 eV were 0.4 off and the worst 1.4; formation energies were 0.5 eV off for Schottky and Frenkel pairs, nearly all in halides, and a like calculation of neutral oxygen vacancies was 0.8 eV off."}, "notes": ["Charges from +1 to −1 were calculated, in a supercell of 54 atoms whose images lie 9.7 Å apart. There, at one mean-value k-point, away from Γ, VASP relaxed eleven defect structures with PBEsol, and then, with r²SCAN+rVV10, the best at each charge that the defect held. A relaxation stops, often at its first step in the second functional, once it is predicted to gain under 4 meV more in the first or 8 meV in the second, and that gain is counted. One that runs out of steps may have up to 50 meV left. The size correction (after Kumagai and Oba) uses a static permittivity of 6.0 to 14.1 by axis.", "F₂ is taken as no richer than at 1000 K and 1 bar, and all else is at 0 K.", "Only the nearest neighbours are listed, so longer bonds may be left out.", "The remaining notes are on the crystal's structure and ground state.", "With spin–orbit coupling a gap in r²SCAN+rVV10 is usually too narrow, so it needn't be nearer the real one than the gap without."], "caution": "Some of these results are doubtful; see the notes after them.", "values": {"host_band_gap_eV": 1.18, "stable_charges": [1, 0], "further_charges_may_be_stable": true, "transition_levels": [{"charges": "+1/0", "above_valence_band_eV": null, "below_conduction_band_eV": null}], "formation_energy_with_fermi_level_at_valence_band_top_eV": {"+1": 0.78, "0": null, "-1": 3.59}, "formation_energy_with_fermi_level_in_mid_gap_eV": 1.37, "growth_for_these_energies": {"favours_the_defect": "most", "chemical_potentials_from_elements_at_0_K_eV": {"F": -3.39, "Se": -0.92}, "in_equilibrium_with": ["the phases into which the crystal would decompose, in its place", "elemental W", "solid WSe₂ from the Materials Project", "solid WF₆ from the Materials Project"]}, "unpaired_electrons": {"+1": 0, "0": 1}}, "structure": {"cell": {"a": 3.232, "c": 12.826}, "sites": [["W", "1a", 0, 0, 0], ["W", "1d", "1/3", "2/3", 0.5], ["Se", "2g", 0, 0, 0.3682], ["S", "2h", "1/3", "2/3", 0.1203]], "relaxed_in": "r²SCAN+rVV10", "starting_structure": "a calculated one from the Alexandria database"}, "ground_state": {"method": "r²SCAN+rVV10", "program": "our DFT code", "energy_above_hull_meV_per_atom": 13, "magnetic_order": "none"}, "notes_on_the_results": {"notes": ["Aligned by the mean electrostatic potential, HSE06's valence-band top lies 0.21 eV below r²SCAN+rVV10's, and its conduction-band bottom 0.10 eV above r²SCAN+rVV10's, whose gap is 0.87 eV with the supercell's settings. These values leave out spin–orbit coupling, which narrows the ground state's gap by 0.11 eV. Unless it is said below, a deep level stays put while those edges move, so its depth changes by that edge's shift.", "It isn't known whether the defect can turn negative.", "At a charge of +1, it has 3 W at 2.21 Å, where Se had 3 W at 2.52 Å, and lies 0.5 Å off the site. At a charge of 0 the defect has the localised electron. 52% of its orbital is on one W. The W's bond to F, of 2.22 Å, lengthens by 0.47 Å, and its 5 bonds to Se, of 2.49 to 2.53 Å, shorten by 0.02 Å.", "At a charge of −1 it or the atoms near it can rearrange, but the best such structure that was found misses being stable by 0.68 eV where it comes nearest: it has 2 W at 2.21 Å, where Se had 3 W at 2.52 Å (of which 1 W is now 2.94 Å away), and lies 0.5 Å off the site.", "These energies put the crystal 13 meV per atom above its competing phases of other formulas, which is within the functional's error, so it is taken as level with them, which narrows the chemical potentials' range or fixes them.", "The following capture's numbers are only for information, and aren't settled, since the energy of one of its two charges isn't. At a charge of 0 the defect can capture a hole from the valence-band top, which frees 0.95 eV. The atoms then move, by 2.9 amu^½ Å in mass-weighted distance, and give 0.42 eV to phonons, so the emission peaks at 0.53 eV. By the forces that set off that motion, the phonons' mean energy is 22 meV, and so the Huang–Rhys factor is 19. That makes the band 0.23 eV wide at half its height in the cold, and 0.36 eV at 300 K. The two states' parabolas cross 0.17 eV up, which is the classical barrier to capture without light. Any error in HSE06's gap passes into these energies.", "At a charge of −1 the extra electrons spread widely from each of the search's usual starting structures that settled in PBEsol, whose conduction band lies too low. So four distorted starting structures were relaxed again at a k-point where that band lies 0.31 eV higher. None gave a settled structure with those electrons localised in the gap. A DX centre isn't ruled out.", "At a charge of 0 the electron is loosely trapped. In our tests such ones came out up to 1.1 eV deeper than in HSE06, so that charge's energy and levels aren't settled.", "These numbers aren't settled, and are only for information. With the Fermi level at the valence-band top, the formation energy came out at 1.73 eV at a charge of 0. A localised carrier's energy is from an orbital of the distorted cell without it, and moves with its band edge from r²SCAN to HSE06. Counted from the valence-band top, the runs put the level (+1/0) at 0.95 eV.", "The remaining notes are on the crystal's structure and ground state.", "The crystal's relaxation began in space group P3m1 with 6 atoms in the primitive cell, and ended within 0.03 Å of the higher symmetry of space group P-6m2.", "At its size, the gap in r²SCAN+rVV10 is typically 20 to 40% too narrow, by our tests, and can be under half the real one."]}, "run_times": {"this_property": ["Our DFT code, r²SCAN single point, 2 runs (6 atoms): 5 s (98 k-points) and 6 s (432 k-points) on 4 vCPUs (AMD EPYC).", "Our DFT code, r²SCAN single point with band energies, 3 runs (6 atoms): from 6 s (243 k-points, bands at 4 k-points) to 14 s (300 k-points, bands at 124 k-points) on 4 vCPUs (AMD EPYC), summing to 28 s.", "Our DFT code, HSE06 single point with band energies (6 atoms, 243 k-points, bands at 1 k-point): 45 s on 16 vCPUs (AMD EPYC).", "Our DFT code, HSE06 single point (6 atoms, 243 k-points): 25 s on 16 vCPUs (AMD EPYC).", "Our DFT code, r²SCAN DFPT Γ-point phonons, permittivity and Born charges with their ground state (6 atoms, 300 k-points, further k-points of its own for the field's response): 20 s on 16 vCPUs (AMD EPYC).", "pydefect, finite-size charge corrections, 13 runs: 2 to 4 s each on 4 vCPUs, summing to 33 s.", "Its runs, timed or not, include those on the perfect crystal, and any on an element, but not those behind its hull of competing phases."]}}